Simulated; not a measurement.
{"formula": "C15H16N2O3", "space_group": "P-1", "property": "effective masses", "method": {"name": "r²SCAN+rVV10 without spin–orbit coupling or phonons, as the bare bands' conductivity masses, averaged over each edge's carriers at 300 K", "program": "The DFT code and BoltzTraP2 26.3.1"}, "notes": ["A carrier's mass is the harmonic mean over directions.", "The distance to the next band is the least at one k-point, among the states within 0.1 eV of the edge.", "Values are capped at 50 mₑ. A heavier mass is only rough, and the interpolation's noise can make it far too light.", "Coordinates of k are in the reciprocal axes of the conventional cell.", "The remaining notes are on the crystal's structure and ground state.", "In a crystal of molecules, the gap in r²SCAN+rVV10 was typically 35 to 45% narrower than by G₀W₀ in our tests."], "values": {"electron_mass_mₑ": 5.6, "electron_masses_by_direction_mₑ": {"at 4° from a": 2.7, "at 24° from b": 7.3, "at 14° from [111]": 38}, "electron_density_of_states_mass_mₑ": 6.6, "effective_density_of_conduction_states_at_300_K_per_cm3": 4.3e+20, "conduction_bottom_at": "zone-boundary point k = (0, 0, 0.5)", "distance_to_the_next_conduction_band_eV": 0.15, "hole_mass_mₑ": 5.7, "hole_masses_by_direction_mₑ": {"along a": 2.1, "at 16° from the normal to the ab plane": 19, "at 4° from the normal to the ac plane": "over 50"}, "hole_density_of_states_mass_mₑ": 6.1, "effective_density_of_valence_states_at_300_K_per_cm3": 3.8e+20, "valence_top_at": "zone-boundary point k = (0, 0.5, −0.5)", "distance_to_the_next_valence_band_eV": 0.31}, "structure": {"cell": {"a": 7.828, "b": 8.194, "c": 11.063, "alpha": 98.81, "beta": 111.81, "gamma": 96.19}, "sites": [["C", "2i", 0.0069, 0.0558, 0.3199], ["C", "2i", 0.0132, 0.8235, 0.758], ["C", "2i", 0.1489, 0.0324, 0.6715], ["C", "2i", 0.1626, 0.8608, 0.075], ["C", "2i", 0.1675, 0.6279, 0.4495], ["C", "2i", 0.1914, 0.7916, 0.8247], ["C", "2i", 0.2051, 0.6964, 0.027], ["C", "2i", 0.2324, 0.5728, 0.099], ["C", "2i", 0.2599, 0.5184, 0.8589], ["C", "2i", 0.2712, 0.4119, 0.0548], ["C", "2i", 0.2847, 0.3934, 0.9279], ["C", "2i", 0.3258, 0.9984, 0.7393], ["C", "2i", 0.3483, 0.8765, 0.8158], ["C", "2i", 0.3787, 0.6431, 0.3302], ["C", "2i", 0.4889, 0.2911, 0.4304], ["H", "2i", 0.0134, 0.8626, 0.0254], ["H", "2i", 0.0573, 0.6294, 0.3546], ["H", "2i", 0.1057, 0.2432, 0.2303], ["H", "2i", 0.1451, 0.0303, 0.374], ["H", "2i", 0.1344, 0.1286, 0.613], ["H", "2i", 0.147, 0.5045, 0.474], ["H", "2i", 0.1596, 0.723, 0.527], ["H", "2i", 0.1966, 0.8798, 0.1813], ["H", "2i", 0.2394, 0.9656, 0.0551], ["H", "2i", 0.2765, 0.509, 0.7654], ["H", "2i", 0.3203, 0.2793, 0.8879], ["H", "2i", 0.3663, 0.3224, 0.4461], ["H", "2i", 0.4459, 0.0698, 0.7332], ["H", "2i", 0.4846, 0.8444, 0.8662], ["H", "2i", 0.4633, 0.1567, 0.3879], ["H", "2i", 0.487, 0.6408, 0.6406], ["O", "2i", 0.2133, 0.6005, 0.2196], ["O", "2i", 0.2921, 0.3007, 0.1226], ["O", "2i", 0.4688, 0.3371, 0.677], ["N", "2i", 0.2166, 0.6659, 0.9048], ["N", "2i", 0.3497, 0.664, 0.4435]], "relaxed_in": "r²SCAN+rVV10", "starting_structure": "a measured one from the Crystallography Open Database"}, "ground_state": {"method": "r²SCAN+rVV10", "program": "dft", "energy_above_hull_meV_per_atom": 193, "magnetic_order": "none"}, "notes_on_the_results": {"notes": ["Holes, whose edge lies at the zone-boundary point k = (0, 0.5, −0.5): 2.14 mₑ along a, 19.4 at 16° from the normal to the ab plane and 86 at 4° from the normal to the ac plane, with a harmonic mean of 5.66. Their density-of-states mass, with all bands and valleys, is 6.08 mₑ. At the edge's own wavevector, the next band lies 0.46 eV lower. Among the states within 0.1 eV of the edge, that vertical distance falls to about 0.31 eV.", "The remaining notes are on the crystal's structure and ground state.", "Its volume ends 5% smaller than in the measured structure from which it began. The calculation leaves out thermal and zero-point expansion."], "on_the_method": {"known_error": "We have no test on crystals of molecules or on bands as narrow as its electrons' and holes', whose masses depend strongly on the functional, and whose real carriers often hop as small polarons."}}, "run_times": {"this_property": ["r²SCAN+rVV10 single point with band energies, 6 runs (72 atoms, 18 k-points): from 6 s (bands at 7 k-points) to 1.7 min (bands at 320 k-points) on 16 vCPUs, summing to 4.5 min.", "BoltzTraP2, band interpolation and Boltzmann transport (72 atoms, 8 bands, 317 irreducible k-points): 7 s on 4 vCPUs (AMD EPYC).", "Together these used 73 vCPU-minutes."]}}